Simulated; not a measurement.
{"formula": "Mg3IrAl3Ge2", "space_group": "P-62m", "property": "plasma frequency and Fermi velocity", "method": {"name": "r²SCAN", "program": "The DFT code and BoltzTraP2 26.3.1", "known_error": "In our tests on 28 metals, its plasma frequencies missed the measured ones by 13% in the median and were mostly too high, most of all in the magnets Fe and FeSn, at 1.7 and 2.6 times the measured."}, "notes": ["BoltzTraP2 interpolated the bands from 288 irreducible k-points. The sums over the Fermi surface are at 300 K, without spin–orbit coupling. The plasma frequency is Drude's, unscreened. All electrons are taken to have one mean free path λ, which isn't calculated. Correlations that make electrons heavier are left out."], "structure": {"cell": {"a": 6.751, "c": 3.968}, "sites": [["Mg", "3f", 0.4004, 0, 0], ["Ir", "1a", 0, 0, 0], ["Al", "3g", 0.7595, 0, 0.5], ["Ge", "2d", "1/3", "2/3", 0.5]], "relaxed_in": "r²SCAN", "starting_structure": "a calculated one from the Alexandria database"}, "values": {"plasma_frequency_eV": 5.25, "rms_fermi_velocity_1e5_m_per_s": 6.69, "resistivity_times_mean_free_path_1e-16_ohm_m2": 12.8, "lowest_plasma_frequency_eV": 5.07, "highest_plasma_frequency_eV": 5.6, "resistivity_times_mean_free_path_along_best_axis_1e-16_ohm_m2": 11.8, "resistivity_times_mean_free_path_along_worst_axis_1e-16_ohm_m2": 13.4}, "ground_state": {"method": "r²SCAN", "program": "dft", "energy_above_hull_meV_per_atom": 70, "magnetic_order": "none"}, "notes_on_the_results": {"notes": ["The plasma frequency is 5.07 eV in the ab plane and 5.60 along c, with a root mean square of 5.25. On their own k-mesh, these sums have 0.41 states per eV and atom at the Fermi level.", "The resistivity times λ is 13.4 × 10⁻¹⁶ Ω m² in the ab plane and 11.8 along c, with a harmonic mean of 12.8."]}, "run_times": {"this_property": ["r²SCAN single point with band energies, 2 runs (9 atoms, 360 k-points): 15 s (bands at 56 k-points) and 20 s (bands at 126 k-points) on 4 vCPUs (AMD EPYC).", "r²SCAN single point with band energies, 3 runs (9 atoms, 360 k-points): from 12 s (bands at 288 k-points) to 16 s (bands at 320 k-points) on 16 vCPUs (AMD EPYC), summing to 40 s.", "BoltzTraP2, band interpolation and Boltzmann transport, 3 runs (9 atoms): from 10 s (4 bands, 56 irreducible k-points) to 16 s (5 bands, 288 irreducible k-points) on 4 vCPUs, summing to 37 s.", "Together these used 15 vCPU-minutes."]}}